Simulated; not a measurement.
{"formula": "Nb3CrGa2C2", "space_group": "P3m1", "property": "electric field gradients and quadrupole couplings", "method": {"name": "r²SCAN", "program": "dft", "known_error": "In our tests on 74 crystals, none a known magnet or with a U, 83 quadrupole couplings lay typically 10% from the measured ones, but small ones can be far off, and in four salts with nearly degenerate d orbitals Fe's Mössbauer splittings were mostly 1.6 to 3 times too large."}, "notes": ["The gradients are for atoms at rest. Vzz is the tensor's principal value of largest size. A coupling is the size of eQVzz/h, for the isotope's tabulated quadrupole moment Q (Stone, IAEA, INDC(NDS)-0833, 2021). A site's number counts its element's sites in the structure's order.", "The gradients are those of the magnetic state, whose order, uneven filling of the orbitals or slight distortion can give a site a gradient or an asymmetry that the structure's symmetry forbids. Where it makes a site's atoms differ, the largest is given. An NQR line leaves out the hyperfine field of that order, which would split it.", "The remaining notes are on the crystal's structure and ground state.", "r²SCAN puts the magnetic metals Cr, Fe and Co too low in energy beside many of their compounds, so one that has been made can seem unstable, most of all where that element is among its competing phases.", "r²SCAN can give a metal moments that are too large, or that the real one lacks, and can choose the wrong order."], "caution": "The crystal's structure or ground state is in some doubt; see the notes after the results.", "structure": {"cell": {"a": 3.097, "c": 13.391}, "sites": [["Nb", "1a", 0, 0, 0], ["Nb", "1a", 0, 0, 0.327], ["Nb", "1b", "1/3", "2/3", 0.5118], ["Cr", "1b", "1/3", "2/3", 0.8324], ["Ga", "1a", 0, 0, 0.6768], ["Ga", "1b", "1/3", "2/3", 0.163], ["C", "1c", "2/3", "1/3", 0.4199], ["C", "1c", "2/3", "1/3", 0.9019]], "relaxed_in": "r²SCAN", "starting_structure": "a calculated one from the Open Quantum Materials Database"}, "values": {"sites": {"Nb1": {"Vzz_1e21_V_per_m2": 3.85, "asymmetry": 0.0, "isotope": "93Nb", "quadrupole_coupling_size_MHz": 29.8, "highest_NQR_line_MHz": 4.97}, "Nb2": {"Vzz_1e21_V_per_m2": 3.88, "asymmetry": 0.0, "isotope": "93Nb", "quadrupole_coupling_size_MHz": 30.0, "highest_NQR_line_MHz": 5.0}, "Nb3": {"Vzz_1e21_V_per_m2": 2.07, "asymmetry": 0.0, "isotope": "93Nb", "quadrupole_coupling_size_MHz": 16.0, "highest_NQR_line_MHz": 2.66}, "Cr": {"Vzz_1e21_V_per_m2": 0.52, "asymmetry": 0.0, "isotope": "53Cr", "quadrupole_coupling_size_MHz": 1.88, "highest_NQR_line_MHz": 0.938}, "Ga1": {"Vzz_1e21_V_per_m2": -13.7, "asymmetry": 0.0, "Vzz_axis": "along c", "isotope": "69Ga", "quadrupole_coupling_size_MHz": 56.8, "highest_NQR_line_MHz": 28.4}, "Ga2": {"Vzz_1e21_V_per_m2": -13.7, "asymmetry": 0.0, "Vzz_axis": "along c", "isotope": "69Ga", "quadrupole_coupling_size_MHz": 56.7, "highest_NQR_line_MHz": 28.3}, "C1": {"Vzz_1e21_V_per_m2": 0.23, "asymmetry": 0.0}, "C2": {"Vzz_1e21_V_per_m2": 0.31, "asymmetry": 0.0}}}, "ground_state": {"method": "r²SCAN", "program": "dft", "energy_above_hull_meV_per_atom": 55, "magnetic_order": "ferromagnetic", "kind_of_order_is_decided_in_this_method": false}, "notes_on_the_results": {"notes": ["By Löwdin's projections, Ga1's p orbital along the axis of Vzz holds 0.98 electrons, and the two across it 0.63 each on average; Ga2's p orbital along the axis of Vzz holds 0.98 electrons, and the two across it 0.63 each on average. These counts move charge from anions to cations, so they compare only between sites with like neighbours, and to about 0.03 electron. In our tests such counts followed large changes of a gradient, but not always those of about 10%.", "At Nb1, Nb2, Nb3, Cr, C1 and C2, a coarser mesh of k-points may change the gradient by up to a quarter, or by 0.04 × 10²¹ V/m² where it is small.", "The remaining notes are on the crystal's structure and ground state.", "The magnetic order is undecided, since the lowest states are too close to rank with confidence."]}, "run_times": {"this_property": ["r²SCAN single point with electric field gradients, 2 runs (8 atoms, spin-polarised): 42 s (1,764 k-points) and 74 s (4,056 k-points) on 16 vCPUs (AMD EPYC).", "r²SCAN single point (8 atoms, 1,024 k-points, spin-polarised): 37 s on 16 vCPUs (AMD EPYC).", "Together these used 41 vCPU-minutes."]}}